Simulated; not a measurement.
{"formula": "RuS2", "space_group": "Pa-3", "property": "point defect", "of": {"defect": "Cl on S's site"}, "method": {"name": "HSE06 supercell at one k-point, with the atoms held where r²SCAN left them after a search in PBEsol, and corrected for its size", "program": "VASP 6.6.1, with our DFT code for the band gap and the permittivities, and pydefect 0.10.1 for the correction", "known_error": "Twenty donors' levels were 0.13 eV from measured ones on average, but the eight deeper than 0.1 eV were 0.3 off and the worst 1.2."}, "notes": ["Charges from +1 to −1 were calculated, in a supercell of 48 atoms whose images lie 9.8 Å apart. There, at one mean-value k-point, away from Γ, VASP relaxed eight defect structures with PBEsol, and then, with r²SCAN, the best at each charge that the defect held. A relaxation stops, often at its first step in the second functional, once it is predicted to gain under 4 meV more in the first or 8 meV in the second, and that gain is counted. One that runs out of steps may have up to 50 meV left. The size correction (after Kumagai and Oba) uses a static permittivity of 17.5.", "Only the nearest neighbours are listed, so longer bonds may be left out."], "structure": {"cell": {"a": 5.632}, "sites": [["Ru", "4a", 0, 0, 0], ["S", "8c", 0.3879, 0.3879, 0.3879]], "relaxed_in": "r²SCAN", "starting_structure": "a measured one from the Crystallography Open Database"}, "values": {"host_band_gap_eV": 1.73, "stable_charges": [1, 0], "transition_levels": [{"charges": "+1/0", "above_valence_band_eV": 1.37, "below_conduction_band_eV": 0.37}]}, "ground_state": {"method": "r²SCAN", "program": "our DFT code", "energy_above_hull_meV_per_atom": 0, "magnetic_order": "none"}, "notes_on_the_results": {"notes": ["VASP then ran HSE06 on three of the defect's structures and on the perfect cell, with the atoms held. Those are the states that were stable in r²SCAN or might become so, and the hybrid hasn't tested any other charge. The valence-band top is the perfect cell's highest level, moved by r²SCAN's step from its k-point to the true top, and the gap of 1.7 eV is HSE06's by our DFT code.", "As the Fermi level rises through the gap, the defect's charge goes from +1 to 0. (+1/0) lies 1.37 eV above the valence-band top and 0.37 eV below the conduction-band bottom. No negative state was found to be stable in the gap (though the crossing (0/−1) lies only 0.37 eV inside the conduction band).", "Counting from the valence-band top, the study from r²SCAN's energies, in the same gap, has (+1/0) at 1.43 eV.", "At a charge of +1, it has 3 Ru at 2.38 Å and 1 S at 2.46 Å, where S had 1 S at 2.19 Å and 3 Ru at 2.36 Å. At a charge of 0, with one unpaired electron and 45% of the atoms' spin on one S, it has 3 Ru at 2.39 Å and 1 S at 2.62 Å, where S had 1 S at 2.19 Å and 3 Ru at 2.36 Å.", "The remaining notes are on the crystal's structure and ground state.", "An estimate puts this formula's other structure higher. It rests on a stored DFT result in ABINIT's r²SCAN, shifted by a fit to the scale of our DFT code's r²SCAN. Only the shift depends on a structure that a learned potential relaxed.", "At its size, the gap in r²SCAN is typically 20 to 40% too narrow, by our tests, and can be under half the real one."]}, "run_times": {"this_property": ["Our DFT code, r²SCAN single point (12 atoms, 54 k-points): 6 s on 4 vCPUs (AMD EPYC).", "Our DFT code, HSE06 single point with band energies (12 atoms, 5×5×5 k-mesh, bands at 3 k-points): 54 s on 16 vCPUs (AMD EPYC).", "Our DFT code, r²SCAN single point with band energies (12 atoms, 5×5×5 k-mesh, bands at 4 k-points): 6 s on 4 vCPUs (AMD EPYC).", "Our DFT code, r²SCAN DFPT Γ-point phonons, permittivity and Born charges with their ground state (12 atoms, 128 k-points, further k-points of its own for the field's response): 30 s on 16 vCPUs (AMD EPYC).", "pydefect, finite-size charge corrections, 10 runs: 2 to 3 s each on 4 vCPUs (AMD EPYC), summing to 26 s.", "Its runs, timed or not, include those on the perfect crystal, and the semilocal search for the defect's structures."]}}